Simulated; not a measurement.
{"series": "Guests making the same hops into vacancies of amorphous Cu₅₀Ta₅₀, in which only the guest changes", "guest": "Ru", "host": "amorphous Cu₅₀Ta₅₀", "what": "One Ru atom on a site of Cu or Ta, hopping into a vacancy of that site's element beside it. A real glass needn't diffuse by vacancies, which can close up, above all when it's warm.", "method": "Plane-wave PAW DFT in our DFT code, in neutral cells at the host's own lattice, with a Gaussian smearing of 0.1 eV and no vibrational terms. r²SCAN relaxed the atoms to about 0.025 eV/Å, and ran climbing-image elastic bands to 0.06, at the one k-point (¼, ¼, ¼) and without the program's default test that a top has only one unstable direction. Its energies are single points with a search for lower electronic states, on a shifted 2×2×2 mesh, with a smooth cutoff centred on 510 eV, and are extrapolated to no smearing. PBEsol and RPBE have the same structures, scaled to the host's volume in that functional, with no relaxation or search of their own, so a very low barrier can come out negative. They start from r²SCAN's state, or for a foreign guest from V to Ni afresh, with a moment on it.", "search": "The learned potential PET-MAD-S 1.6 tried 24 random vacancies, each with up to three of its nearest like atoms. 12 stayed open at both ends of a hop with a barrier, and each took its easiest such hop. r²SCAN ran 10 of them for the host's own atom, and these are among those that it confirmed. So they aren't a fair sample of all its sites, and probably favour that atom over a guest. A guest starts from that atom's band. The potential also relaxed three bowed paths for it, and r²SCAN ran the lowest that went another way, if that was about as low. Other neighbours' hops, and the vacancy's way back round the guest, weren't tried.", "definitions": "The substitution energy is that of exchanging a host atom for the guest, with both elements as reservoirs. It and the binding count from any lower state to which the host relaxed once its atom was put back (host_settled_by_eV). A vacancy's formation energy is against its own element too. The binding is positive where the guest makes the vacancy cheaper to form. The barrier is the path's top over its start. The activation over the host's own atom is the guest's barrier, less that atom's on the same hop and less the binding. An element's reference is its crystal, relaxed in each functional: hexagonal close-packed Ru; face-centred cubic Cu; body-centred cubic Ta. A rate is (kT/h) exp(−barrier/kT), with that prefactor assumed, for a guest that is already at the start. It ignores the hop back, and so is no rate of diffusion. Neighbours lie within 0.45 Å of the sum of the two covalent radii. Charges and volumes are Bader's, and are null where the program warned of unstable basins at or beside the guest, and for Be, whose charges proved erratic. Moments are Hirshfeld's, and in a host that is otherwise no magnet a small one on the cell alone may be an artefact. atoms_near lists those within 3.6 Å of the guest, by their x, y and z from it in Å. band is at the one k-point, and gives each image's distance of the guest from its start in Å, and its energy in eV. Of the other bands, an unfinished one was usually stopped as too high, so its top is no saddle, and one to no well ends under 0.05 eV below its top. band's_warnings are the program's own codes. estimated_change_at_a_relaxed_volume_eV comes from the pressures and the bulk modulus, and isn't included in any value.", "lab_check": "This missed its check. In 14 cases in glasses of metals alone, changes between guests in the main method's mean activation over the host's own atom were set against those in measured activation energies of diffusion (Hahn et al., 1987; Dörner and Mehrer, 1991; Sharma et al., 1994; Faupel et al., 2003). They were off by a mean of 0.28 eV, or 99% of their measured size, and 3 of the 6 over 0.3 eV had the right sign. No barrier, binding, substitution energy or vacancy's energy was checked by itself.", "known_errors": "Sites differ, and one guest's barriers in one host scatter by a median 60% of their mean. A missed path leaves a barrier too high. Twice as many bowed paths from another seed moved 48 barriers by a mean of 0.000 eV (0.0% of their mean size). Going from the one k-point to the mesh moved 1309 barriers of voids and vacancies by a mean of 0.05 eV (5% of their mean size), and a 3×3×3 mesh then moved 16 voids' barriers by a mean of 0.02 eV (1% of their mean size). VASP's r²SCAN, on the same structures, differed from 23 barriers by a mean of 0.005 eV (0.5% of their mean size). The test of a top's order left 13 voids' barriers unchanged, 12 of them in metallic glasses. Three more, in trial cells of nitrides, gave no comparison, as the repeat found a lower start. No larger cell was tried.", "the_host": {"cells": "3 periodic cells with no surface, chosen from four or five for a low energy and no strong Bragg peak, though so small a cell can be partly ordered or demixed. Learned potentials quenched them from the melt (NEP89, under 1 GPa, at about 2 K/ps; PET-MAD-S 1.6 at about 50 K/ps). The learned PET-MAD-S 1.6 annealed each briefly and kept whichever of 550 or more local disturbances, swaps of unlike atoms among them, lowered it, and r²SCAN relaxed it to about zero stress. Such a glass can still settle further, and a deposited film can be more porous, less pure or crystalline.", "atoms_in_a_cell": {"Cu": 50, "Ta": 50}, "in_r²SCAN_without_spin": {"density_g_cm3": 13.54, "one_cell's_rough_bulk_modulus_GPa": 190, "states_at_the_Fermi_level_per_eV_and_atom": 0.66}}, "over_the_hops": {"on_Cu_sites": {"substitution_energy_eV": {"count": 2, "mean": {"r²SCAN": -0.73, "PBEsol": -0.59, "RPBE": -0.71}, "r²SCAN's_range": [-0.81, -0.65], "r²SCAN's_standard_error": 0.08, "methods'_agreement_beyond_0.05_eV": {"on_each_member's_sign": {"agree": 2, "disagree": 0}, "on_each_pair's_order": {"agree": 1, "disagree": 0}}}, "binding_to_the_vacancy_eV": {"count": 2, "mean": {"r²SCAN": 0.04, "PBEsol": 0.03, "RPBE": 0.02}, "r²SCAN's_range": [0.01, 0.06], "r²SCAN's_standard_error": 0.03, "methods'_agreement_beyond_0.05_eV": {"on_each_member's_sign": {"agree": 0, "disagree": 0, "too_close_to_tell": 2}, "on_each_pair's_order": {"agree": 0, "disagree": 0, "too_close_to_tell": 1}}}, "barrier_eV": {"count": 2, "mean": {"r²SCAN": 0.83, "PBEsol": 0.76, "RPBE": 0.68}, "r²SCAN's_range": [0.26, 1.4], "r²SCAN's_standard_error": 0.57, "methods'_agreement_beyond_0.05_eV": {"on_each_member's_sign": {"agree": 2, "disagree": 0}, "on_each_pair's_order": {"agree": 1, "disagree": 0}}}, "activation_over_the_host's_own_atom_eV": {"count": 2, "mean": {"r²SCAN": 0.02, "PBEsol": 0.0, "RPBE": 0.07}, "r²SCAN's_range": [-0.22, 0.25], "r²SCAN's_standard_error": 0.23, "methods'_agreement_beyond_0.05_eV": {"on_each_member's_sign": {"agree": 2, "disagree": 0}, "on_each_pair's_order": {"agree": 1, "disagree": 0}}}}, "on_Ta_sites": {"substitution_energy_eV": {"count": 2, "mean": {"r²SCAN": -0.53, "PBEsol": -0.43, "RPBE": -0.47}, "r²SCAN's_range": [-0.57, -0.48], "r²SCAN's_standard_error": 0.05, "methods'_agreement_beyond_0.05_eV": {"on_each_member's_sign": {"agree": 2, "disagree": 0}, "on_each_pair's_order": {"agree": 1, "disagree": 0}}}, "binding_to_the_vacancy_eV": {"count": 2, "mean": {"r²SCAN": -0.46, "PBEsol": -0.49, "RPBE": -0.39}, "r²SCAN's_range": [-0.52, -0.41], "r²SCAN's_standard_error": 0.05, "methods'_agreement_beyond_0.05_eV": {"on_each_member's_sign": {"agree": 2, "disagree": 0}, "on_each_pair's_order": {"agree": 0, "disagree": 0, "too_close_to_tell": 1}}}, "barrier_eV": {"count": 2, "mean": {"r²SCAN": 0.96, "PBEsol": 0.9, "RPBE": 0.86}, "r²SCAN's_range": [0.39, 1.52], "r²SCAN's_standard_error": 0.57, "methods'_agreement_beyond_0.05_eV": {"on_each_member's_sign": {"agree": 2, "disagree": 0}, "on_each_pair's_order": {"agree": 1, "disagree": 0}}}, "activation_over_the_host's_own_atom_eV": {"count": 2, "mean": {"r²SCAN": 1.0, "PBEsol": 1.01, "RPBE": 0.85}, "r²SCAN's_range": [0.69, 1.31], "r²SCAN's_standard_error": 0.31, "methods'_agreement_beyond_0.05_eV": {"on_each_member's_sign": {"agree": 2, "disagree": 0}, "on_each_pair's_order": {"agree": 1, "disagree": 0}}}}}, "hops": [{"hop": 1, "cell": 1, "between_sites_of": "Cu", "barrier_eV": {"r²SCAN": 0.26, "PBEsol": 0.19, "RPBE": 0.15}, "end_over_start_eV": {"r²SCAN": -0.28, "PBEsol": -0.33, "RPBE": -0.42}, "substitution_energy_eV": {"r²SCAN": -0.81, "PBEsol": -0.67, "RPBE": -0.78}, "binding_to_the_vacancy_eV": {"r²SCAN": 0.06, "PBEsol": 0.05, "RPBE": 0.03}, "activation_over_the_host's_own_atom_eV": {"r²SCAN": -0.22, "PBEsol": -0.22, "RPBE": -0.1}, "barrier_of_the_host's_own_atom_eV": {"r²SCAN": 0.41, "PBEsol": 0.36, "RPBE": 0.22}, "vacancy's_formation_energy_with_no_guest_eV": {"r²SCAN": 1.81, "PBEsol": 1.83, "RPBE": 1.63}, "log10_of_the_hop's_rate_per_s": {"100 °C": {"r²SCAN": 9.4, "PBEsol": 10.3, "RPBE": 10.9, "spread": 1.5}, "400 °C": {"r²SCAN": 11.2, "PBEsol": 11.7, "RPBE": 12.0, "spread": 0.8}}, "in_r²SCAN": {"with_no_vacancy": {"distance_from_the_site_Å": 0.0, "neighbours": {"Cu": {"count": 5, "shortest_Å": 2.55, "mean_Å": 2.65}, "Ta": {"count": 8, "shortest_Å": 2.59, "mean_Å": 2.9}}, "charge_e": null, "moment_μB": 0.0}, "at_the_start": {"neighbours": {"Cu": {"count": 4, "shortest_Å": 2.57, "mean_Å": 2.71}, "Ta": {"count": 8, "shortest_Å": 2.55, "mean_Å": 2.85}}, "charge_e": null, "moment_μB": 0.0, "atoms_near": "Ta 1.32 -1.94 -1.00; Cu -1.47 1.01 -1.85; Ta -0.93 0.39 2.42; Cu -1.57 2.11 0.27; Cu 0.67 0.29 -2.55; Ta 2.22 0.52 1.42; Ta 0.87 2.40 -0.93; Ta -2.87 -0.30 0.63; Cu 0.48 2.44 1.62; Ta -1.58 -1.80 -1.79; Ta 0.96 -2.00 2.10; Ta 3.04 0.27 -1.13"}, "at_the_top": {"neighbours": {"Cu": {"count": 3, "shortest_Å": 2.62, "mean_Å": 2.76}, "Ta": {"count": 8, "shortest_Å": 2.55, "mean_Å": 2.9}}, "charge_e": -1.12, "volume_Å³": 20.0, "moment_μB": 0.0, "atoms_near": "Ta 1.82 -1.43 -1.06; Ta -1.27 -1.30 -1.84; Cu -1.19 1.47 -1.82; Ta -0.67 1.04 2.43; Cu 0.94 0.74 -2.49; Ta -2.67 0.34 0.68; Ta 1.30 -1.35 2.12; Cu -1.21 2.60 0.26; Ta 2.51 1.15 1.39; Ta 1.18 2.86 -0.93; Ta 0.10 -3.37 0.02; Cu 0.80 3.07 1.64"}, "moving_most_across_the_top": "the guest", "at_the_end": {"neighbours": {"Cu": {"count": 1, "shortest_Å": 2.88, "mean_Å": 2.88}, "Ta": {"count": 10, "shortest_Å": 2.61, "mean_Å": 2.9}}, "charge_e": -1.43, "volume_Å³": 20.8, "moment_μB": 0.0}, "jump_Å": 1.79, "neighbours_left_behind": 5, "other_atoms_that_moved_over_1_Å": [], "band": [[0.0, 0.0], [0.1, 0.08], [0.6, 0.26], [1.1, 0.14], [1.5, -0.08], [1.7, -0.2], [1.8, -0.23]], "moved_with_spin": false, "rise_in_the_cell's_pressure_from_start_to_top_GPa": -0.07, "estimated_change_at_a_relaxed_volume_eV": {"barrier": 0.0}}}, {"hop": 2, "cell": 1, "between_sites_of": "Ta", "barrier_eV": {"r²SCAN": 1.52, "PBEsol": 1.44, "RPBE": 1.36}, "end_over_start_eV": {"r²SCAN": 0.6, "PBEsol": 0.55, "RPBE": 0.53}, "substitution_energy_eV": {"r²SCAN": -0.48, "PBEsol": -0.39, "RPBE": -0.43}, "binding_to_the_vacancy_eV": {"r²SCAN": -0.41, "PBEsol": -0.45, "RPBE": -0.39}, "activation_over_the_host's_own_atom_eV": {"r²SCAN": 1.31, "PBEsol": 1.31, "RPBE": 1.14}, "barrier_of_the_host's_own_atom_eV": {"r²SCAN": 0.62, "PBEsol": 0.58, "RPBE": 0.61}, "vacancy's_formation_energy_with_no_guest_eV": {"r²SCAN": 2.24, "PBEsol": 2.27, "RPBE": 2.0}, "log10_of_the_hop's_rate_per_s": {"100 °C": {"r²SCAN": -7.7, "PBEsol": -6.5, "RPBE": -5.5, "spread": 2.2}, "400 °C": {"r²SCAN": 1.7, "PBEsol": 2.4, "RPBE": 3.0, "spread": 1.3}}, "in_r²SCAN": {"with_no_vacancy": {"distance_from_the_site_Å": 0.1, "neighbours": {"Cu": {"count": 4, "shortest_Å": 2.68, "mean_Å": 2.72}, "Ta": {"count": 10, "shortest_Å": 2.47, "mean_Å": 2.99}}, "charge_e": -1.0, "volume_Å³": 18.5, "moment_μB": 0.0}, "at_the_start": {"neighbours": {"Cu": {"count": 4, "shortest_Å": 2.68, "mean_Å": 2.71}, "Ta": {"count": 9, "shortest_Å": 2.52, "mean_Å": 3.05}}, "charge_e": -0.79, "volume_Å³": 20.0, "moment_μB": 0.0, "atoms_near": "Ta 1.37 2.11 0.15; Cu -0.93 -0.88 2.36; Cu 0.94 -2.15 1.34; Cu 0.06 1.47 -2.27; Cu -0.03 -0.88 -2.59; Ta -2.77 0.31 0.75; Ta -2.30 0.22 -1.79; Ta -1.32 2.71 -0.21; Ta -0.68 1.83 2.32; Ta 1.57 0.07 2.66; Ta 1.86 -2.23 -1.07; Ta 2.56 0.48 -2.16; Ta 3.46 -0.08 0.55"}, "at_the_top": {"neighbours": {"Cu": {"count": 4, "shortest_Å": 2.62, "mean_Å": 2.78}, "Ta": {"count": 5, "shortest_Å": 2.59, "mean_Å": 2.95}}, "charge_e": -0.51, "volume_Å³": 20.4, "moment_μB": 0.0, "atoms_near": "Ta -2.01 1.31 0.98; Ta -1.56 1.29 -1.63; Cu 0.78 0.08 -2.49; Cu -0.07 0.09 2.63; Cu 1.84 -1.12 1.63; Ta 2.70 -1.11 -0.81; Cu 0.91 2.34 -1.95; Ta 0.64 -3.15 0.12; Cu -0.25 -2.31 2.39; Ta -3.12 -0.97 -0.71; Cu -2.29 -0.90 2.28; Cu -1.42 -2.79 -1.36"}, "moving_most_across_the_top": "the guest", "at_the_end": {"neighbours": {"Cu": {"count": 7, "shortest_Å": 2.59, "mean_Å": 2.91}, "Ta": {"count": 7, "shortest_Å": 2.61, "mean_Å": 2.97}}, "charge_e": -0.7, "volume_Å³": 19.6, "moment_μB": 0.0}, "jump_Å": 2.32, "neighbours_left_behind": 7, "other_atoms_that_moved_over_1_Å": [], "band": [[0.0, 0.0], [0.3, 0.15], [0.7, 0.79], [1.3, 1.52], [1.7, 1.18], [2.1, 0.7], [2.3, 0.62]], "moved_with_spin": false, "rise_in_the_cell's_pressure_from_start_to_top_GPa": -0.04, "estimated_change_at_a_relaxed_volume_eV": {"barrier": 0.0}}}, {"hop": 3, "cell": 2, "between_sites_of": "Ta", "barrier_eV": {"r²SCAN": 0.39, "PBEsol": 0.37, "RPBE": 0.36}, "end_over_start_eV": {"r²SCAN": -0.36, "PBEsol": -0.38, "RPBE": -0.39}, "substitution_energy_eV": {"r²SCAN": -0.57, "PBEsol": -0.46, "RPBE": -0.51}, "binding_to_the_vacancy_eV": {"r²SCAN": -0.52, "PBEsol": -0.52, "RPBE": -0.4}, "activation_over_the_host's_own_atom_eV": {"r²SCAN": 0.69, "PBEsol": 0.71, "RPBE": 0.56}, "barrier_of_the_host's_own_atom_eV": {"r²SCAN": 0.22, "PBEsol": 0.18, "RPBE": 0.2}, "vacancy's_formation_energy_with_no_guest_eV": {"r²SCAN": 2.41, "PBEsol": 2.34, "RPBE": 2.19}, "log10_of_the_hop's_rate_per_s": {"100 °C": {"r²SCAN": 7.6, "PBEsol": 7.9, "RPBE": 8.0, "spread": 0.4}, "400 °C": {"r²SCAN": 10.2, "PBEsol": 10.4, "RPBE": 10.4, "spread": 0.2}}, "in_r²SCAN": {"with_no_vacancy": {"distance_from_the_site_Å": 0.3, "neighbours": {"Cu": {"count": 6, "shortest_Å": 2.54, "mean_Å": 2.76}, "Ta": {"count": 7, "shortest_Å": 2.6, "mean_Å": 2.91}}, "charge_e": -1.01, "volume_Å³": 18.5, "moment_μB": 0.0}, "at_the_start": {"neighbours": {"Cu": {"count": 6, "shortest_Å": 2.56, "mean_Å": 2.8}, "Ta": {"count": 5, "shortest_Å": 2.58, "mean_Å": 2.77}}, "charge_e": -0.85, "volume_Å³": 19.5, "moment_μB": 0.0, "atoms_near": "Cu 0.69 -1.19 2.16; Ta -0.47 -2.53 0.01; Cu 2.20 0.97 -1.07; Ta 0.66 -1.12 -2.30; Ta -2.05 -0.36 -1.67; Cu 0.72 1.24 2.26; Cu -1.88 1.88 -0.42; Ta 0.09 1.71 -2.39; Ta 0.58 2.97 0.19; Cu 2.87 -0.61 1.05; Cu -1.57 1.94 1.89; Cu 2.81 1.83 1.17"}, "at_the_top": {"neighbours": {"Cu": {"count": 4, "shortest_Å": 2.57, "mean_Å": 2.66}, "Ta": {"count": 8, "shortest_Å": 2.49, "mean_Å": 3.1}}, "charge_e": -0.8, "volume_Å³": 20.1, "moment_μB": 0.0, "atoms_near": "Ta -1.13 -0.17 -2.21; Ta 0.52 -2.43 -0.48; Cu 1.71 -1.04 1.62; Cu -1.03 2.18 -0.97; Cu -0.64 2.25 1.37; Cu 1.59 1.37 1.79; Ta -2.30 -1.74 -0.10; Ta -0.69 -2.17 2.25; Ta 1.53 -1.01 -2.72; Ta -3.26 1.01 0.05; Cu 3.01 0.96 -1.34; Ta 1.49 3.11 -0.27; Ta 1.05 1.86 -2.82"}, "moving_most_across_the_top": "the guest", "at_the_end": {"neighbours": {"Cu": {"count": 4, "shortest_Å": 2.62, "mean_Å": 2.73}, "Ta": {"count": 7, "shortest_Å": 2.46, "mean_Å": 2.93}}, "charge_e": -0.9, "volume_Å³": 19.6, "moment_μB": 0.0}, "jump_Å": 2.23, "neighbours_left_behind": 5, "other_atoms_that_moved_over_1_Å": [], "band": [[0.0, 0.0], [0.4, 0.08], [1.1, 0.34], [1.5, 0.1], [1.8, -0.23], [2.1, -0.38], [2.2, -0.43]], "moved_with_spin": false, "rise_in_the_cell's_pressure_from_start_to_top_GPa": 0.02, "estimated_change_at_a_relaxed_volume_eV": {"barrier": 0.0}}}, {"hop": 4, "cell": 3, "between_sites_of": "Cu", "barrier_eV": {"r²SCAN": 1.4, "PBEsol": 1.33, "RPBE": 1.21}, "end_over_start_eV": {"r²SCAN": 0.34, "PBEsol": 0.33, "RPBE": 0.22}, "substitution_energy_eV": {"r²SCAN": -0.65, "PBEsol": -0.52, "RPBE": -0.63}, "binding_to_the_vacancy_eV": {"r²SCAN": 0.01, "PBEsol": 0.01, "RPBE": 0.0}, "activation_over_the_host's_own_atom_eV": {"r²SCAN": 0.25, "PBEsol": 0.23, "RPBE": 0.25}, "barrier_of_the_host's_own_atom_eV": {"r²SCAN": 1.14, "PBEsol": 1.1, "RPBE": 0.97}, "vacancy's_formation_energy_with_no_guest_eV": {"r²SCAN": 0.45, "PBEsol": 0.48, "RPBE": 0.47}, "log10_of_the_hop's_rate_per_s": {"100 °C": {"r²SCAN": -6.0, "PBEsol": -5.1, "RPBE": -3.5, "spread": 2.5}, "400 °C": {"r²SCAN": 2.7, "PBEsol": 3.2, "RPBE": 4.1, "spread": 1.4}}, "in_r²SCAN": {"with_no_vacancy": {"distance_from_the_site_Å": 0.1, "neighbours": {"Cu": {"count": 6, "shortest_Å": 2.5, "mean_Å": 2.67}, "Ta": {"count": 6, "shortest_Å": 2.53, "mean_Å": 2.74}}, "charge_e": -1.06, "volume_Å³": 17.0, "moment_μB": 0.0}, "at_the_start": {"neighbours": {"Cu": {"count": 5, "shortest_Å": 2.46, "mean_Å": 2.64}, "Ta": {"count": 6, "shortest_Å": 2.53, "mean_Å": 2.7}}, "charge_e": -1.16, "volume_Å³": 17.4, "moment_μB": 0.0, "atoms_near": "Cu -0.82 0.54 -2.26; Ta -1.19 0.08 2.23; Ta 1.34 -1.01 -1.90; Ta 1.58 -1.36 1.45; Cu 1.39 2.02 -0.76; Cu 1.25 1.50 1.71; Ta -2.61 -0.17 -0.44; Ta -1.09 2.42 0.01; Cu -1.17 -2.22 1.00; Cu -1.06 -2.23 -1.41; Ta 3.30 0.34 0.03"}, "at_the_top": {"neighbours": {"Cu": {"count": 3, "shortest_Å": 2.5, "mean_Å": 2.57}, "Ta": {"count": 8, "shortest_Å": 2.36, "mean_Å": 2.99}}, "charge_e": -0.91, "volume_Å³": 18.9, "moment_μB": 0.0, "atoms_near": "Ta 1.14 0.83 -1.89; Ta 1.10 -0.07 2.15; Cu -1.95 -1.10 -1.11; Cu -1.82 -1.11 1.41; Cu -1.14 1.86 -1.50; Ta 2.51 -1.18 -0.20; Ta 0.10 -3.02 1.01; Ta -1.62 1.25 2.46; Ta -3.07 1.06 -0.06; Ta 2.78 1.59 0.55; Cu 0.85 3.16 -0.37; Cu -0.89 -0.28 -3.19; Cu 0.77 2.71 2.06; Ta 0.12 -2.85 -2.04"}, "moving_most_across_the_top": "the guest", "at_the_end": {"neighbours": {"Cu": {"count": 3, "shortest_Å": 2.53, "mean_Å": 2.67}, "Ta": {"count": 8, "shortest_Å": 2.52, "mean_Å": 2.8}}, "charge_e": -1.3, "volume_Å³": 18.9, "moment_μB": 0.0}, "jump_Å": 3.2, "neighbours_left_behind": 7, "other_atoms_that_moved_over_1_Å": [], "band": [[0.0, 0.0], [0.2, 0.22], [0.6, 0.68], [1.4, 1.44], [2.2, 1.15], [2.9, 0.61], [3.1, 0.47], [3.2, 0.43]], "moved_with_spin": false, "rise_in_the_cell's_pressure_from_start_to_top_GPa": 0.2, "estimated_change_at_a_relaxed_volume_eV": {"barrier": 0.01}}}], "run_times": ["r²SCAN relaxations and elastic bands in our DFT code, for a hop into a vacancy, 3 runs (99 atoms): 32 to 36 s each on one H200.", "searches for lower electronic states, and single points in r²SCAN, PBEsol and RPBE, in our DFT code, 10 runs (99 to 100 atoms): 49 to 163 s each on one H200.", "a search for paths on the learned potential PET-MAD-S 1.6, 4 runs (99 atoms): 301 to 707 s each on 4 vCPUs (AMD EPYC, Intel Xeon).", "r²SCAN relaxations and elastic bands in our DFT code, for a hop into a vacancy, 4 runs (99 atoms): 647 to 903 s each on 16 vCPUs (AMD EPYC).", "r²SCAN relaxations in our DFT code, of a guest on the host's site, 4 runs (100 atoms): 173 to 321 s each on 8 vCPUs (AMD EPYC).", "searches for lower electronic states, and single points in r²SCAN, PBEsol and RPBE, in our DFT code, 4 runs (100 atoms): 1,679 to 2,318 s each on 16 vCPUs (AMD EPYC).", "r²SCAN relaxations and elastic bands in our DFT code, for a hop into a vacancy (99 atoms): 32 s on one H100.", "r²SCAN relaxation of an element's crystal in our DFT code, 3 runs (1 to 2 atoms): 9 to 12 s each on 8 vCPUs (AMD EPYC).", "PBEsol relaxation of an element's crystal in our DFT code, 3 runs (1 to 2 atoms): 7 to 9 s each on 8 vCPUs (AMD EPYC).", "RPBE relaxation of an element's crystal in our DFT code, 3 runs (1 to 2 atoms): 8 to 9 s each on 8 vCPUs (AMD EPYC).", "searches for lower electronic states, and single points in r²SCAN, PBEsol and RPBE, in our DFT code (100 atoms): 58 s on one H100."]}